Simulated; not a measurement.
{"formula": "La2CdPdO6", "space_group": "P2_1/c", "property": "spin–orbit splittings at the band edges", "method": {"name": "r²SCAN with spin–orbit coupling", "program": "dft", "known_error": "In our tests on 11 semiconductors with no atom heavier than tellurium, r²SCAN's split-off energies were typically 5% under the measured ones (in Carrier and Wei, arXiv:cond-mat/0403409), while its gaps are usually too narrow, and its spin splittings have had only one test against measurement (Sakano et al., arXiv:1205.3005)."}, "notes": ["The bands, and so the gap, were made self-consistent with spin–orbit coupling, with no atom moved.", "The crystal has an inversion, which with time reversal keeps every level twofold, so no band's spins are split.", "Coordinates of k are in the reciprocal axes of the conventional cell.", "The remaining notes are on the crystal's structure and ground state.", "The gap of an oxide of Zn, Cd, In or tetravalent Sn in r²SCAN is often half the real one."], "values": {"r²SCAN_gap_without_the_coupling_eV": 1.74, "r²SCAN_gap_with_the_coupling_eV": 1.7, "valence_top_at": "zone-boundary point k = (0.5, 0.5, −0.5)", "conduction_bottom_at": "zone-boundary point k = (0.5, 0.5, −0.5)", "valence_spin_splitting_meV": 0, "valence_spin_splitting_coefficient_α_eV_Å": 0, "conduction_spin_splitting_meV": 0, "conduction_spin_splitting_coefficient_α_eV_Å": 0}, "structure": {"cell": {"a": 5.645, "b": 5.94, "c": 9.848, "beta": 124.8}, "sites": [["La", "4e", 0.2659, 0.061, 0.7487], ["Cd", "2a", 0, 0, 0], ["Pd", "2d", 0.5, 0, 0.5], ["O", "4e", 0.1571, 0.0416, 0.2653], ["O", "4e", 0.2602, 0.6844, 0.0513], ["O", "4e", 0.3828, 0.2161, 0.0615]], "relaxed_in": "r²SCAN", "starting_structure": "a calculated one from the Alexandria database"}, "ground_state": {"method": "r²SCAN", "program": "dft", "energy_above_hull_meV_per_atom": 0, "magnetic_order": "none"}, "notes_on_the_results": {"notes": ["Without the coupling, neither edge is a threefold level that lies clear of the other bands, so no split-off energy is given."]}, "run_times": {"this_property": ["r²SCAN+SOC single point with band energies (20 atoms, 36 k-points, with a search for the band edges over many further k-points): 12 s on 16 vCPUs (AMD EPYC)."]}}